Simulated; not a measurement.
{"formula": "Ho2GeI2", "space_group": "R-3m", "property": "electric field gradients and quadrupole couplings", "method": {"name": "r²SCAN+rVV10", "program": "our DFT code", "known_error": "In our tests on 74 crystals, 83 quadrupole couplings of various elements lay typically 10% from the measured ones, and within 25% four times in five, though small ones can be far off."}, "notes": ["The gradients are for atoms at rest. Vzz is the tensor's principal value of largest size. A coupling is the size of eQVzz/h, for the isotope's tabulated quadrupole moment Q (Stone, IAEA, INDC(NDS)-0833, 2021).", "Spin–orbit coupling is left out, which can move the gradients at and beside I. In our tests it moved some heavy elements' by next to nothing, and Bi's in Bi₂Se₃ by over half.", "Any hyperfine field from the 4f moments of Ho is left out.", "The remaining notes are on the crystal's structure and ground state.", "Ho is calculated as trivalent, with its 4f electrons held in the core, so their moment and levels are left out. Its PAW file is pslibrary's, regenerated with an added f projector that was set by agreement with VASP.", "With spin–orbit coupling a gap in r²SCAN+rVV10 is usually too narrow, so it needn't be nearer the real one than the gap without.", "The ground state's values with spin–orbit coupling are our DFT code's without it, plus the changes that VASP finds in r²SCAN, since our DFT code can't add it with our PAW files that hold 4f electrons in the core."], "caution": "The crystal's structure or ground state is in some doubt; see the notes after the results.", "structure": {"cell": {"a": 4.18, "c": 31.461}, "sites": [["Ho", "6c", 0, 0, 0.3821], ["Ge", "3a", 0, 0, 0], ["I", "6c", 0, 0, 0.2214]], "relaxed_in": "r²SCAN+rVV10", "starting_structure": "a calculated one, made by putting other elements into a structure from the Materials Project or the Crystallography Open Database and relaxing it with the learned potential PET-OMat"}, "values": {"sites": {"Ho": {"Vzz_1e21_V_per_m2": null}, "Ge": {"Vzz_1e21_V_per_m2": 0.189, "asymmetry": 0.0, "isotope": "73Ge", "quadrupole_coupling_size_MHz": 0.896, "highest_NQR_line_MHz": 0.149}, "I": {"Vzz_1e21_V_per_m2": 0.97, "asymmetry": 0.0, "Vzz_axis": "along c", "isotope": "127I", "quadrupole_coupling_size_MHz": 16.1, "highest_NQR_line_MHz": 4.82}}}, "ground_state": {"method": "r²SCAN+rVV10", "program": "our DFT code", "energy_above_hull_meV_per_atom": 0, "magnetic_order_without_4f_moments": "none"}, "notes_on_the_results": {"notes": ["In 10²¹ V/m², Vzz comes out as +0.47 (asymmetry 0.00) at Ho. That isn't given as a value, since the 4f electrons are frozen as a round shell, which leaves out their own gradient.", "By Löwdin's projections, I's p orbital along the axis of Vzz holds 1.76 electrons, and the two across it 1.75 each on average. These counts move charge from anions to cations, so they compare only between sites with like neighbours, and to about 0.03 electron. In our tests an imbalance of under 0.2 electron followed the gradient poorly.", "The remaining notes are on the crystal's structure and ground state.", "Learned potentials relaxed some other structures of this formula and put them higher, and DFT didn't calculate them, so one may still be lower.", "The ground state's band edges weren't searched for again with spin–orbit coupling, so its gap with that may be too wide.", "In r²SCAN+rVV10, a gap as narrow as this crystal's is often half the real one, or less."]}, "run_times": {"this_property": ["Our DFT code, r²SCAN+rVV10 single point with electric field gradients (5 atoms, 338 k-points): 18 s on 4 vCPUs (Intel Xeon).", "Our DFT code, r²SCAN+rVV10 single point (5 atoms, 338 k-points): 15 s on 4 vCPUs (Intel Xeon).", "Together these used 2.2 vCPU-minutes."]}}